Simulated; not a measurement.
{"formula": "CsS3", "space_group": "P-1", "property": "refractive index and optical absorption", "method": {"name": "r²SCAN+rVV10 by independent particles, moved to HSE06's gap, without excitons, local fields, phonons or spin–orbit coupling", "program": "dft", "known_error": "In our tests on 54 crystals with direct gaps over 1.2 eV, it missed the refractive index measured below the gap by 3% on average, while Abbe numbers were about a quarter too high, and absorption near the edge was often only half the measured."}, "notes": ["Local fields, which are strong in a molecule or a molecular ion, would lower the index most along its bonds, and can halve the birefringence.", "The onsets share the error of HSE06's gap. In our tests on 150 semiconductors to which it gave 1 to 4 eV, HSE06 missed the measured gap by 0.3 eV on average, and was up to about 1 eV too narrow in ionic ones.", "The remaining notes are on the crystal's structure and ground state.", "The gap in r²SCAN+rVV10 is typically 20 to 30% too narrow, by our tests."], "values": {"refractive_index_at_long_wavelengths": 2.12, "electronic_permittivity": 4.51, "refractive_index_at_589_nm": 2.28, "refractive_index_at_589_nm_by_polarisation": {"at 15° from a": 2.04, "at 14° from c": 2.16, "at 15° from b": 2.59}, "birefringence_at_long_wavelengths": 0.405, "birefringence_at_589_nm": 0.551, "abbe_number": null, "onset_of_direct_absorption_at_1_per_μm_eV": 2.72, "onset_above_band_gap_eV": 0.21, "onset_of_direct_absorption_at_10_per_μm_eV": 2.89, "direct_absorption_at_589_nm_per_μm": 0, "efficiency_of_an_ideal_solar_cell_0.5_μm_thick_by_direct_absorption_percent": 7.7}, "structure": {"cell": {"a": 4.598, "b": 9.148, "c": 11.563, "alpha": 85.32, "beta": 84.54, "gamma": 89.32}, "sites": [["Cs", "2i", 0.0491, 0.3292, 0.403], ["Cs", "2i", 0.1024, 0.6957, 0.1128], ["S", "2i", 0.2015, 0.0097, 0.7082], ["S", "2i", 0.3598, 0.213, 0.133], ["S", "2i", 0.3604, 0.9677, 0.8712], ["S", "2i", 0.4163, 0.6078, 0.8322], ["S", "2i", 0.4702, 0.3479, 0.6468], ["S", "2i", 0.495, 0.1365, 0.5994]], "relaxed_in": "r²SCAN+rVV10", "starting_structure": "a measured one from the Crystallography Open Database"}, "ground_state": {"method": "r²SCAN+rVV10", "program": "dft", "energy_above_hull_meV_per_atom": 0, "magnetic_order": "none"}, "notes_on_the_results": {"notes": ["Every transition is moved up by 0.75 eV, which makes the least direct gap 2.72 eV, as in HSE06. The band gap in HSE06 is 2.51 eV, and without phonons nothing is absorbed between the two.", "The transition across r²SCAN+rVV10's least direct gap, at Γ, is weak: its Kane energy 2|p|²/m is 0.35 eV, as a mean over polarisations. The first transition at that point whose mean Kane energy is 1 eV or more lies 2.00 eV higher.", "Some polarisation reaches 1 per μm at 2.72 eV, and at 2.86 eV all of them do, a spread of 0.14 eV. The first polarisation lies at 30° from b and the last at 37° from a, 87° apart.", "Up to 10 eV, the mean ε₂, smoothed, has 7 peaks, of which the lowest in energy and the most prominent are 2.7 at 3.0 eV, 2.9 at 4.1 eV, 3.1 at 5.1 eV and 5.7 at 9.4 eV.", "The mean index rises by 0.2042 from 656 to 486 nm, for an Abbe number of 6.3, which doesn't count, since the crystal absorbs at or near those wavelengths.", "Sunlight (AM1.5G) offers 6.1 mA/cm² above the band gap of 2.51 eV, of which a film 500 nm thick on a mirror, with no reflection at its front, absorbs 3.8 by direct transitions. With only the radiative loss of a perfect absorber with that gap, a film's efficiency would be 7.7%."]}, "run_times": {"this_property": ["HSE06 single point with band energies (16 atoms, 20 k-points, bands at 8 k-points): 19 s on 32 vCPUs (AMD EPYC).", "r²SCAN+rVV10 single point with independent-particle optics, 2 runs (16 atoms, 36 k-points): 15 s (1 k-point for the optics, 31 empty bands) and 2.6 min (85 empty bands) on 16 vCPUs (AMD EPYC).", "Together these used 56 vCPU-minutes."]}}